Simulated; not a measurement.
{"formula": "Ba3ZnIr2O9", "space_group": "P6_3/mmc", "property": "orbital make-up of the electronic states", "method": {"name": "r²SCAN, with Löwdin's projections of the states", "program": "our DFT code", "known_error": "In our tests on 61 crystals, our DFT code and VASP agreed within 0.05 eV on a centre and 1 point on a share nine times in ten, but another choice of orbitals often changes a share by 10 to 60% of itself, and typically moves a centre by 0.1 eV, or by 0.3 for an early metal's d and 0.7 for a metal's p."}, "notes": ["Our DFT code projects the states on free atoms' orbitals, made orthogonal by Löwdin's method, and our own script averages over energy, so counts and shares are approximate.", "A shell's centre is the mean energy of the middle 80% of its filled states, over all its element's atoms, and its marks are the means around their 10% and 90% points. Its count includes its share of the bonds, so a formally empty shell has one too.", "What a shell has below the lowest energy that is counted, as in the 2s bands of N, O and F, is left out, so its count can be short.", "In our tests against measurement (in arXiv:1505.05245 and arXiv:2007.11150), r²SCAN put the d states of Zn and Cd 1.6 to 3.2 eV too high.", "Energies are from the valence-band top, and states are counted down to −12 eV, or −17 for Ba 5p and Zn 3d. A shell may have gaps between its marks, so its centre is a mean and needn't be a level. Weight in a distant band can pull a mark far out, and the centre too.", "The shares of the highest filled and the lowest empty state are means over any states that are degenerate with them. Those within 0.3 eV can differ, since a flatter band nearby can outweigh that state.", "The rest of the states lies in shells that aren't named, such as most elements' outer s, or in no orbital, as between the atoms. Most metals' empty p shells aren't projected on, so their neighbours' counts and shares take in part of that weight.", "The empty d shell of Ba is projected on for the shares, and not for the counts.", "The d shell of Ba is wide enough to take in part of the neighbours' states, so its weight in the filled states can be too high.", "These states are calculated without spin–orbit coupling, which would split Ba 5p and Ir 5d, and could mix or swap the make-up of the band edges.", "The remaining notes are on the crystal's structure and ground state.", "The magnetic orders were compared without spin–orbit coupling, which is strong on Ir, and can change which is lowest.", "r²SCAN can choose the wrong magnetic order, or give one to a crystal that really has none."], "caution": "The crystal's structure or ground state is in some doubt; see the notes after the results.", "structure": {"cell": {"a": 5.764, "c": 14.219}, "sites": [["Ba", "2b", 0, 0, 0.25], ["Ba", "4f", "1/3", "2/3", 0.0837], ["Zn", "2a", 0, 0, 0], ["Ir", "4f", "1/3", "2/3", 0.6607], ["O", "6h", 0.51, 0.02, 0.25], ["O", "12k", 0.1729, 0.3458, 0.5835]], "relaxed_in": "r²SCAN", "starting_structure": "a calculated one from the Materials Project"}, "values": {"filled_shells": {"Ba 5p": {"electrons_per_atom": 5.9, "centre_eV": -11.7, "lower_mark_eV": -12.1, "upper_mark_eV": -10.4}, "Zn 3d": {"electrons_per_atom": 9.9, "centre_eV": -5.67, "lower_mark_eV": -6.8, "upper_mark_eV": -3.5}, "Ir 5d": {"electrons_per_atom": 6.4, "centre_eV": -4.68, "lower_mark_eV": -7.3, "upper_mark_eV": -0.4}, "O 2p": {"electrons_per_atom": 5.1, "centre_eV": -3.57, "lower_mark_eV": -6.8, "upper_mark_eV": -1.3}}, "shares_within_0.3_eV_of_the_valence_band_top_percent": {"O 2p": 48, "Ir 5d": 47, "Ba 5d": 3, "the rest": 2}, "shares_within_0.3_eV_of_the_conduction_band_bottom_percent": {"Ir 5d": 50, "O 2p": 44, "Ba 5d": 3, "the rest": 2}, "shares_of_the_highest_filled_state_percent": {"O 2p": 50, "Ir 5d": 47, "Ba 5d": 1, "the rest": 1}, "shares_of_the_lowest_empty_state_percent": {"Ir 5d": 48, "O 2p": 44, "Ba 5d": 4, "the rest": 4}}, "ground_state": {"method": "r²SCAN", "program": "our DFT code", "energy_above_hull_meV_per_atom": 9, "magnetic_order": "antiferromagnetic"}, "notes_on_the_results": {"notes": ["The highest energy at which Ba 5p holds most of the states is −11.35 eV, and the next band begins 3.40 eV above that.", "The remaining notes are on the crystal's structure and ground state.", "Without a U, the gap in r²SCAN of a compound with moments on an open d shell can be several times too narrow.", "By the formula's charges, its Ir has four 5d electrons, and in an octahedron spin–orbit coupling usually leaves such an ion with no moment (J = 0). So the real crystal may well have no moments on Ir, and no order of them. In our tests K₂OsBr₆ and Ba₂YIrO₆ kept their moments even with the coupling, though both are really non-magnetic (Warzanowski et al., doi:10.1103/PhysRevB.108.125120, 2023; and Hammerath et al., arXiv:1707.06027, 2017)."]}, "run_times": {"this_property": ["Our DFT code, r²SCAN single point with density of states, 2 runs (60 atoms, 72 k-points, 240-point k-mesh for the density of states, spin-polarised): 11 to 12 min each on 16 vCPUs (AMD EPYC).", "Of these, the runs added for the analysis of the shells (methods run: r²SCAN) used 3.1 vCPU-hours.", "Of these, the runs added for the analysis of the band edges (methods run: r²SCAN) used 2.9 vCPU-hours.", "A calculation may also rest on runs that weren't added for it."]}}